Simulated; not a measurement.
{"formula": "Na2HgAuBr6", "space_group": "P1", "property": "Mössbauer parameters", "of": {"nucleus": "197Au"}, "method": {"name": "r²SCAN+rVV10", "program": "dft", "known_error": "Those of linear gold(I) were 11 to 38% too small, and those of square-planar gold(III) up to 1.9 mm/s off, most of all where the measured one is near zero. These runs use the DFT code's usual PAW data, as the ground state did."}, "notes": ["The hyperfine field rests on the calculated magnetic order, leaves out its orbital and dipolar parts, which can be as large, and isn't given as a value. It has hardly been tested at this nucleus, and may be several times off.", "Spin–orbit coupling is left out, which can move the gradients at and beside Hg and Au. In our tests it moved some heavy elements' by next to nothing, and Bi's in Bi₂Se₃ by over half.", "The gradients are those of the magnetic state, whose order, uneven filling of the orbitals or slight distortion can give a site a gradient or an asymmetry that the structure's symmetry forbids.", "The line was fitted to shifts from −1.47 to +2.45 mm/s, so one outside that range may be further off.", "The remaining notes are on the crystal's structure and ground state.", "Without a U, the gap in r²SCAN+rVV10 of a compound with moments on an open d shell can be several times too narrow.", "r²SCAN+rVV10 can choose the wrong magnetic order, or give one to a crystal that really has none."], "values": {"sites": {"Au": {"isomer_shift_mm_per_s": null, "quadrupole_splitting_mm_per_s": 0.83, "Vzz_1e21_V_per_m2": 7.84, "asymmetry": 0.05, "Vzz_axis": "at 85° to its shortest bond (to Br)", "contact_hyperfine_field_T": null}}}, "structure": {"cell": {"a": 6.877, "b": 7.128, "c": 7.522, "alpha": 68.42, "beta": 64.76, "gamma": 65.22}, "sites": [["Na", "1a", 0, 0, 0], ["Na", "1a", 0.4607, 0.5268, 0.5152], ["Hg", "1a", 0.1678, 0.1908, 0.4411], ["Au", "1a", 0.6562, 0.6813, 0.959], ["Br", "1a", 0.0158, 0.7868, 0.7247], ["Br", "1a", 0.2805, 0.603, 0.1908], ["Br", "1a", 0.391, 0.1076, 0.6697], ["Br", "1a", 0.5828, 0.9001, 0.2035], ["Br", "1a", 0.7414, 0.4171, 0.7578], ["Br", "1a", 0.9124, 0.2785, 0.2442]], "relaxed_in": "r²SCAN+rVV10", "starting_structure": "a calculated one from the Alexandria database"}, "ground_state": {"method": "r²SCAN+rVV10", "program": "dft", "energy_above_hull_meV_per_atom": 63, "magnetic_order": "antiferromagnetic"}, "notes_on_the_results": {"notes": ["The parameters are for atoms at rest. Velocities are for the γ ray of 77.3 keV. The splitting has the sign of eQVzz, for the ground level's tabulated quadrupole moment Q of +547 mb (Stone, IAEA, INDC(NDS)-0833, 2021).", "At Au the isomer shift comes out as −2.15 mm/s.", "At Au the calculation gives a contact hyperfine field of size 99.6 T.", "By Löwdin's projections in the DFT code, Au's d orbitals hold 9.55 electrons, and dxy + dx²−y² − (dxz + dyz)/2 − dz² is −0.32, with z along the axis of Vzz. These counts move charge from anions to cations, so they compare only between sites with like neighbours, and to about 0.03 electron. A positive imbalance makes Vzz more positive, but uneven p orbitals, which aren't counted, often outweigh it.", "The isomer shift is against a source in Pt, from the density at the nucleus by a straight line that is fitted to the measured shifts of 12 sites. It misses those by nearly a fifth of their range, so the shift isn't given as a value."]}, "run_times": {"this_property": ["r²SCAN+rVV10 single point with electric field gradients (20 atoms, 72 k-points, spin-polarised): 47 s on 16 vCPUs (Intel Xeon).", "r²SCAN+rVV10 single point (20 atoms, 72 k-points, spin-polarised): 2.3 min on 16 vCPUs (Intel Xeon).", "Together these used 50 vCPU-minutes."]}}